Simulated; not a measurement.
{"material": "amorphous Al₇₃Mg₂₇ oxide", "family": "silicate glasses and oxynitrides", "design": {"base": "Al", "second": "Mg", "second_percent": 27, "third": null, "third_percent": 0, "fourth": null, "fourth_percent": 0, "nitrogen": 0}, "nominal_atomic_percent": {"Al": 30.87, "Mg": 11.42, "O": 57.72}, "method": "One cell of this glass, which learned potentials quenched from the melt and DFT then relaxed. One cell's values scatter about the glass's. Springs kept the hot anions from pairing. So fast a quench leaves more disorder than a real glass has, and the composition may really crystallise or unmix. VASP then calculated the cells in r²SCAN+rVV10 at one k-point, without spin. A cell counts as relaxed if no force is over 0.15 eV/Å. A learned potential proposes how the ions follow a strain or a field, and directions in which it slides are pinned. That can leave one cell's modulus a fifth too high. The moduli are Voigt's averages, an upper bound. Neighbours are counted within 1.32 times the cation's usual distance to its three nearest anions, and their means are over the cations. The mean bond length averages each kind of bond's median. The formation energy is from the elements' crystals and molecules, whose runs had their own cutoff and k-meshes, with no correction. The electrons' responses are plain r²SCAN's. The spectrum is of independent electrons on a finer mesh, with the empty bands raised by HSE06's shift. Tauc's line is fitted where α is 30,000 to 200,000 per cm, and no gap is given where it ends well below the cells' lowest transitions. The index is at 633 nm, from ε∞ in a finite field, with that spectrum's dispersion.", "check_against_measurements": {"summary": "Against measurements on dense films and bulk glasses of oxides and oxynitrides, this method's mean error, and its root-mean-square error in a change, were: density 1% low and 5% (45 cases); Young's modulus 18% low and 21% (29 cases); index 1% high and 3% (34 cases); dielectric constant κ 3% low and 37% (76 cases); Tauc gap 13% low and 23% (31 cases, and 1 with no value). Over amorphous materials of all sorts, they were 1% high and 2% for 50 bond lengths, and 1% high and 13% for 53 coordination numbers. No formation energy or thermal conductivity was compared.", "properties": {"density": {"bar": "met", "least_change_taken_as_resolved": "12%"}, "Young's modulus": {"bar": "missed, with an error in a change of 21% (23% among films), against a bar of 11% and 64% for predicting no change", "least_change_taken_as_resolved": "26%"}, "refractive index": {"bar": "missed, with an error in a change of 4.1% among films, against a bar of 3.5% and 19% for predicting no change", "least_change_taken_as_resolved": "7%"}, "dielectric constant κ": {"bar": "missed, with an error in a change of 37% (45% among films), against a bar of 15% and 90% for predicting no change", "least_change_taken_as_resolved": "57%"}, "Tauc gap": {"bar": "missed, with an error in a change of 23%, against a bar of 9% and 39% for predicting no change", "least_change_taken_as_resolved": "26%"}, "mean bond length": {"bar": "missed, with an error in a change of 2.7% among films, against a bar of 2% and 22% for predicting no change", "least_change_taken_as_resolved": "4%"}, "mean coordination number": {"bar": "missed, with an error in a change of 13% (15% among films), against a bar of 10% and 69% for predicting no change", "least_change_taken_as_resolved": "17%"}}}, "atoms_in_the_cell": {"Al": 30, "Mg": 11, "O": 56}, "density_g_per_cm3": 3.079, "youngs_modulus_gpa": 135.087, "mean_coordination": 4.537, "mean_bond_length_angstrom": 1.862, "formation_energy_ev_per_atom": -3.166, "static_dielectric_constant": 8.862, "refractive_index": 1.667, "tauc_gap_ev": 5.064, "bulk_modulus_gpa": 101.206, "shear_modulus_gpa": 52.87, "electronic_dielectric_constant": 2.737, "hse06_gap_between_levels_at_gamma_ev": 5.196, "failures": [], "structure_from_the_learned_potential": {"cubic_cell_side_angstrom": 10.229, "positions_angstrom": {"Al": [[9.925, 3.115, 6.393], [7.7, 9.692, 3.032], [1.03, 3.242, 1.943], [6.044, 3.489, 1.658], [4.829, 4.239, 4.409], [5.199, 1.304, 3.637], [9.067, 5.284, 8.199], [0.078, 9.71, 9.464], [2.412, 0.975, 10.167], [8.356, 6.865, 3.282], [2.721, 8.253, 1.179], [7.834, 4.382, 4.467], [0.79, 3.287, 9.209], [8.421, 4.728, 1.341], [4.101, 9.023, 6.579], [10.147, 9.066, 4.855], [4.074, 3.414, 9.281], [3.597, 7.098, 4.106], [6.279, 5.322, 9.221], [8.564, 1.73, 1.342], [1.034, 6.178, 2.907], [5.752, 0.439, 0.657], [6.489, 7.546, 5.123], [2.533, 2.461, 4.833], [2.133, 7.867, 7.724], [8.782, 8.228, 7.287], [5.258, 1.069, 8.254], [4.62, 7.597, 9.577], [8.337, 1.188, 8.579], [6.577, 3.36, 7.056]], "Mg": [[2.803, 0.088, 3.09], [7.329, 0.267, 5.976], [0.202, 9.304, 2.114], [5.299, 8.708, 2.201], [0.993, 0.496, 6.92], [3.572, 5.25, 1.589], [10.076, 1.486, 4.15], [7.755, 8.008, 0.258], [3.175, 4.833, 7.229], [0.646, 6.161, 5.704], [0.088, 6.971, 0.023]], "O": [[9.504, 8.794, 0.477], [9.078, 8.501, 3.507], [6.793, 1.913, 1.318], [10.06, 7.879, 6.132], [1.383, 0.553, 8.838], [4.456, 5.682, 3.45], [9.89, 4.832, 6.733], [9.757, 5.778, 3.706], [8.827, 6.996, 8.562], [3.523, 8.326, 2.841], [3.687, 1.15, 4.564], [1.533, 2.348, 3.335], [1.09, 9.824, 3.837], [7.486, 1.86, 7.139], [7.385, 4.689, 7.94], [3.931, 8.026, 8.046], [7.037, 4.385, 0.297], [9.471, 3.29, 1.666], [4.655, 5.082, 8.612], [9.029, 0.674, 2.643], [8.967, 3.103, 4.911], [2.331, 9.238, 6.535], [2.424, 3.591, 8.573], [6.263, 7.011, 9.683], [7.328, 4.353, 2.759], [1.16, 7.462, 1.716], [4.079, 1.402, 9.656], [5.146, 3.016, 3.204], [7.317, 8.491, 6.332], [1.958, 6.617, 4.316], [4.525, 3.807, 0.74], [6.294, 3.954, 5.418], [6.62, 0.614, 9.26], [4.692, 0.479, 2.188], [1.169, 2.207, 5.922], [2.037, 9.961, 1.167], [9.221, 1.118, 10.106], [8.54, 6.487, 1.479], [6.704, 8.023, 3.42], [3.471, 6.813, 0.446], [9.436, 0.26, 5.598], [9.104, 9.799, 8.093], [5.188, 0.097, 6.841], [1.72, 4.823, 2.039], [9.806, 2.517, 8.072], [4.584, 9.075, 0.324], [2.025, 6.297, 7.064], [1.519, 2.464, 0.451], [10.029, 4.811, 9.645], [7.527, 6.138, 4.792], [5.144, 2.788, 7.898], [4.701, 7.787, 5.363], [1.158, 8.204, 9.114], [6.958, 9.472, 1.405], [6.666, 0.454, 4.144], [3.419, 3.896, 5.402]]}}, "structure_relaxed_by_dft": {"cubic_cell_side_angstrom": 10.209, "positions_angstrom": {"Al": [[9.892, 3.094, 6.377], [7.684, 9.666, 3.025], [1.024, 3.238, 1.941], [6.034, 3.488, 1.657], [4.824, 4.237, 4.397], [5.188, 1.3, 3.633], [9.052, 5.265, 8.187], [0.092, 9.71, 9.466], [2.423, 0.98, 10.151], [8.321, 6.849, 3.276], [2.706, 8.243, 1.155], [7.834, 4.381, 4.456], [0.797, 3.26, 9.189], [8.406, 4.719, 1.343], [4.08, 9.017, 6.555], [10.132, 9.045, 4.85], [4.074, 3.416, 9.253], [3.581, 7.087, 4.089], [6.267, 5.32, 9.202], [8.546, 1.721, 1.341], [1.015, 6.164, 2.901], [5.734, 0.443, 0.653], [6.464, 7.529, 5.119], [2.528, 2.449, 4.829], [2.127, 7.849, 7.714], [8.76, 8.209, 7.279], [5.254, 1.068, 8.237], [4.608, 7.583, 9.548], [8.33, 1.18, 8.563], [6.572, 3.358, 7.036]], "Mg": [[2.8, 0.085, 3.08], [7.312, 0.267, 5.965], [0.199, 9.279, 2.119], [5.285, 8.675, 2.178], [0.968, 0.494, 6.913], [3.56, 5.24, 1.579], [10.061, 1.472, 4.145], [7.743, 8.005, 0.247], [3.166, 4.82, 7.208], [0.641, 6.14, 5.696], [0.09, 6.962, 0.021]], "O": [[9.487, 8.779, 0.483], [9.06, 8.478, 3.508], [6.78, 1.912, 1.311], [10.038, 7.857, 6.126], [1.394, 0.568, 8.818], [4.45, 5.678, 3.434], [9.859, 4.813, 6.712], [9.719, 5.751, 3.7], [8.824, 6.979, 8.555], [3.508, 8.309, 2.823], [3.68, 1.139, 4.56], [1.533, 2.344, 3.331], [1.091, 9.812, 3.831], [7.482, 1.859, 7.121], [7.37, 4.682, 7.926], [3.926, 8.01, 8.015], [7.021, 4.387, 0.298], [9.446, 3.279, 1.67], [4.645, 5.084, 8.588], [9.013, 0.664, 2.638], [8.949, 3.085, 4.887], [2.309, 9.223, 6.526], [2.425, 3.569, 8.546], [6.253, 7.008, 9.661], [7.306, 4.355, 2.755], [1.154, 7.451, 1.719], [4.091, 1.404, 9.649], [5.13, 3.008, 3.194], [7.294, 8.472, 6.331], [1.944, 6.604, 4.306], [4.519, 3.799, 0.734], [6.285, 3.948, 5.404], [6.618, 0.609, 9.236], [4.679, 0.476, 2.185], [1.159, 2.197, 5.906], [2.019, 9.948, 1.164], [9.216, 1.114, 10.089], [8.525, 6.478, 1.472], [6.686, 7.999, 3.411], [3.464, 6.797, 0.439], [9.41, 0.255, 5.591], [9.1, 9.771, 8.086], [5.179, 0.102, 6.82], [1.71, 4.82, 2.03], [9.787, 2.499, 8.054], [4.561, 9.062, 0.313], [2.009, 6.279, 7.06], [1.525, 2.459, 0.459], [10.016, 4.785, 9.626], [7.505, 6.129, 4.793], [5.145, 2.785, 7.882], [4.679, 7.775, 5.345], [1.19, 8.203, 9.127], [6.939, 9.453, 1.399], [6.653, 0.449, 4.133], [3.412, 3.887, 5.388]]}}, "run_times": ["melt and quench on the learned potential PET-MAD-S 1.6 (with VASP's single points, to correct its pressure), 6 runs (97 to 99 atoms): 4,698 to 5,526 s each on 4 vCPUs (AMD EPYC).", "r²SCAN+rVV10 relaxation in VASP, 6 runs (97 to 99 atoms): 175 to 290 s each on 16 vCPUs (AMD EPYC).", "r²SCAN response to a field in VASP, 4 runs (97 atoms): 629 to 926 s each on 16 vCPUs (AMD EPYC).", "r²SCAN+rVV10 force constants in VASP, 4 runs (97 atoms): 505 to 742 s each on 16 vCPUs (AMD EPYC).", "r²SCAN+rVV10 elastic constants in VASP, 6 runs (97 to 99 atoms): 502 to 2,207 s each on 16 vCPUs (AMD EPYC).", "HSE06 levels in VASP, 4 runs (97 atoms): 122 to 129 s each on 16 vCPUs (AMD EPYC).", "r²SCAN optical spectrum in VASP, 4 runs (97 atoms): 260 to 531 s each on 16 vCPUs (AMD EPYC, Intel Xeon)."]}